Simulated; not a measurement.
{"formula": "Na2Li(NH2)3", "space_group": "P4_2/m", "property": "point defect", "of": {"defect": "interstitial Na"}, "method": {"name": "r²SCAN supercell at one k-point, searched from several starting structures in PBEsol, corrected for its size, and set against HSE06's band edges", "program": "VASP 6.6.1, with our DFT code for the band edges and the permittivity, and pydefect 0.10.1 for the correction"}, "notes": ["Charges from +1 to −1 were calculated, in a supercell of 96 atoms whose images lie 8.8 Å apart. There, at one mean-value k-point, away from Γ, VASP relaxed six defect structures with PBEsol, and then, with r²SCAN, the best at each charge that the defect held. A relaxation stops, often at its first step in the second functional, once it is predicted to gain under 4 meV more in the first or 8 meV in the second, and that gain is counted. One that runs out of steps may have up to 50 meV left. The size correction (after Kumagai and Oba) uses a static permittivity of 14.7 to 16.1 by axis.", "Only its likeliest places were calculated, so a lower one may have been missed. Only the nearest neighbours are listed, so longer bonds may be left out. HSE06 often makes so wide a gap too narrow, by a few tenths of an eV or, in the widest, by over 2 eV, so levels may lie further from one edge or both than is given, and one just inside the true gap may be missed. The edges' error also passes into the formation energies of charged states, and of those with a shallow or localised carrier.", "The remaining notes are on the crystal's structure and ground state.", "The gap in r²SCAN is typically 20 to 30% too narrow, by our tests."], "structure": {"cell": {"a": 6.2, "c": 10.866}, "sites": [["Na", "2a", 0, 0, 0], ["Na", "2f", 0.5, 0.5, 0.25], ["Na", "4i", 0, 0.5, 0.1425], ["Li", "4j", 0.3578, 0.3473, 0], ["N", "4j", 0.2742, 0.6607, 0], ["N", "8k", 0.2015, 0.7236, 0.3389], ["H", "8k", 0.0557, 0.6554, 0.3586], ["H", "8k", 0.1652, 0.1627, 0.2266], ["H", "8k", 0.2432, 0.3082, 0.4263]], "relaxed_in": "r²SCAN", "starting_structure": "a calculated one from the Materials Project"}, "values": {"host_band_gap_eV": 3.99, "stable_charges": [1, 0], "transition_levels": [{"charges": "+1/0", "above_valence_band_eV": 3.96, "below_conduction_band_eV": 0.03, "kind": "shallow donor"}], "formation_energy_with_fermi_level_at_valence_band_top_eV": {"+1": -2.34, "0": 1.63}, "formation_energy_with_fermi_level_in_mid_gap_eV": -0.34, "growth_for_these_energies": {"chemical_potentials_from_elements_at_0_K_eV": {"Na": -0.05}, "in_equilibrium_with": ["solid NaH from the Materials Project", "solid Li₂NH from the Materials Project", "solid LiNH₂ from the Materials Project"]}, "opposite_growth": {"chemical_potentials_from_elements_at_0_K_eV": {"Na": -0.47}, "in_equilibrium_with": ["N₂ gas at 1000 K and 1 bar", "solid NaH from the Materials Project", "solid LiNH₂ from the Materials Project"], "adds_to_formation_energy_eV": 0.42}}, "ground_state": {"method": "r²SCAN", "program": "our DFT code", "energy_above_hull_meV_per_atom": 0, "magnetic_order": "none"}, "notes_on_the_results": {"notes": ["Aligned by the mean electrostatic potential, HSE06's valence-band top lies 0.65 eV below r²SCAN's, and its conduction-band bottom 0.21 eV above r²SCAN's, whose gap is 3.13 eV with the supercell's settings. Unless it is said below, a deep level stays put while those edges move, so its depth changes by that edge's shift.", "The level (+1/0) is shallow: no deeper state of its electron was found by a search that began in PBEsol, and a hydrogen-like model with a calculated band mass of 0.47 free-electron masses binds it by roughly 0.026 eV.", "At a charge of +1, it has 5 H at 2.09 to 2.61 Å, 4 N at 2.22 to 2.39 Å, 4 Na at 2.77 to 2.94 Å and 1 Li at 2.92 Å, and 2 H atoms have moved 1.0 to 1.3 Å away from it.", "By these energies the crystal can't form from H₂ and N₂ at 1000 K and 1 bar (−0.71 eV for H and −1.03 eV for N), so the growth that needs the least of those gases is taken, whether or not it is the best. From its element at 0 K, whatever else that would form, it costs 0.05 eV less.", "With the Fermi level less than 2.34 eV above the valence-band top its energy is below zero, so it would form until it had pushed the Fermi level back."], "on_the_method": {"known_error": "This sort of defect wasn't checked systematically, but donors' levels deeper than 0.1 eV were 0.4 eV from measured ones on average, and anion vacancies' 0.6 eV; formation energies were 0.5 eV off for Schottky and Frenkel pairs, nearly all in halides, and a like calculation of neutral oxygen vacancies was 0.8 eV off."}}, "run_times": {"this_property": ["Our DFT code, r²SCAN single point (48 atoms, 36 k-points): 14 s on 4 vCPUs (Intel Xeon).", "Our DFT code, HSE06 single point with band energies (48 atoms, 18 k-points, bands at 1 k-point): 89 s on 16 vCPUs (Intel Xeon).", "Our DFT code, r²SCAN single point with band energies (48 atoms, 75 k-points, bands at 4 k-points): 7 s on 16 vCPUs (Intel Xeon).", "Our DFT code, r²SCAN DFPT Γ-point phonons, permittivity and Born charges with their ground state (48 atoms, 36 k-points, further k-points of its own for the field's response): 76 s on 16 vCPUs (AMD EPYC).", "pydefect, finite-size charge corrections, 6 runs: 2 s each on 4 vCPUs, summing to 12 s.", "Its runs, timed or not, include those on the perfect crystal, and any on an element, but not those behind its hull of competing phases."]}}